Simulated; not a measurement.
{"formula": "Ni5Ir3", "space_group": "Cmmm", "property": "Bader charges", "method": {"name": "r²SCAN, with Bader's analysis of the density", "program": "our DFT code", "known_error": "In our tests on over 100 crystals, our DFT code's and VASP's mean charges of an element differed by 0.01 e in the median, and by about 0.3 e at most, in perchlorates, where our DFT code's match a calculation with all the electrons."}, "notes": ["Sites are numbered by element in the order of the structure's list, and are given only where an element's atoms differ by 0.05 e or more.", "A Bader charge is not an oxidation state: in a salt it's usually smaller, and in an alloy it also counts how the atoms share the space.", "Our own script averages the atoms' charges, and gives any maximum of the density on a bond between two like atoms of a non-metal or metalloid to those atoms.", "Electrons between the atoms, as in an electride, count as an atom's unless the density has a maximum there.", "The values leave out spin–orbit coupling.", "The remaining notes are on the crystal's structure and ground state.", "r²SCAN can give a metal moments that are too large, or that the real one lacks, and can choose the wrong order."], "values": {"mean_charges_e": {"Ni": 0.22, "Ir": -0.37}, "charges_of_unlike_sites_e": {"Ni1": 0.17, "Ni2": 0.23, "Ni3": 0.23, "Ir1": -0.27, "Ir2": -0.42}, "mean_basin_volumes_Å3": {"Ni": 9.9, "Ir": 15.5}}, "structure": {"cell": {"a": 7.12, "b": 7.333, "c": 3.677}, "sites": [["Ni", "2a", 0, 0, 0], ["Ni", "4e", 0.25, 0.25, 0], ["Ni", "4h", 0.2461, 0, 0.5], ["Ir", "2b", 0.5, 0, 0], ["Ir", "4j", 0, 0.2466, 0.5]], "relaxed_in": "r²SCAN", "starting_structure": "a calculated one from the Alexandria database"}, "ground_state": {"method": "r²SCAN", "program": "our DFT code", "energy_above_hull_meV_per_atom": 67, "magnetic_order": "ferromagnetic"}, "run_times": {"this_property": ["Our DFT code, r²SCAN single point with Bader charges (8 atoms, 900 k-points, spin-polarised): 46 s on 16 vCPUs (AMD EPYC)."]}}